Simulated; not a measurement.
{"formula": "K3Tb3PaS8", "space_group": "R-3m", "property": "band gap", "method": {"name": "HSE06, without phonons or spin–orbit coupling", "program": "our DFT code", "known_error": "We have no test on such magnets, and in our tests on four magnetic dioxides of actinides HSE06 missed the measured gap by 0.3 eV on average."}, "notes": ["Real 4f levels can lie within the gap, and absorb light below it.", "Spin–orbit coupling, which is left out, splits a partly filled f shell, and may change this gap markedly.", "The remaining notes are on the crystal's structure and ground state.", "Few compounds of Pa have been made, so a missing competing phase is likelier than usual.", "Tb is calculated as trivalent, with its 4f electrons held in the core, so their moment and levels are left out. Its PAW file is pslibrary's, regenerated with an added f projector that was set by agreement with VASP.", "A partly filled 5f shell has several states in r²SCAN, and a calculation can end in one that is up to 0.1 eV per atom above the lowest, with another gap and another ranking of the magnetic orders.", "r²SCAN puts the filled 5f levels of protactinium too high and the empty ones too low, so the real gap may be much wider than r²SCAN's.", "The ground state's values with spin–orbit coupling are our DFT code's without it, plus the changes that VASP finds in r²SCAN, since our DFT code can't add it with our PAW files that hold 4f electrons in the core.", "r²SCAN+rVV10 can choose the wrong magnetic order, or give one to a crystal that really has none."], "caution": "The crystal's structure or ground state is in some doubt; see the notes after the results.", "values": {"band_gap_eV": 1.77, "gap_type": "direct", "valence_top_at": "Γ", "conduction_bottom_at": "Γ", "least_direct_gap_eV": 1.77, "band_gap_with_spin_orbit_eV": null}, "structure": {"cell": {"a": 8.063, "c": 22.035}, "sites": [["K", "9d", 0.5, 0, 0.5], ["Tb", "9e", 0.5, 0, 0], ["Pa", "3a", 0, 0, 0], ["S", "6c", 0, 0, 0.2656], ["S", "18h", 0.1654, 0.8346, 0.0669]], "relaxed_in": "r²SCAN+rVV10", "starting_structure": "a calculated one from the Alexandria database"}, "ground_state": {"method": "r²SCAN+rVV10", "program": "our DFT code", "energy_above_hull_meV_per_atom": 21, "band_gap_eV": 0.48, "band_gap_with_spin_orbit_eV": 0.39, "magnetic_order_without_4f_moments": "ferromagnetic", "kind_of_order_is_decided_in_this_method": false}, "notes_on_the_results": {"notes": ["Both edges belong to the majority spin.", "HSE06 with spin–orbit coupling isn't set up here for magnets. The change that the coupling makes in VASP's r²SCAN would leave a gap of 1.69 eV, but what it does to this partly filled shell there needn't hold in HSE06.", "The remaining notes are on the crystal's structure and ground state.", "The ground state's moments on protactinium are the spins alone, without the orbital moments that spin–orbit coupling brings. The real moments on protactinium, and their order, may be quite different, or they may vanish.", "The magnetic order is undecided, since the lowest states are too close to rank with confidence. The spins lie 8.1 Å or more apart and hardly couple, so they would be paramagnetic at all but the lowest temperatures.", "The gap depends on the order: in r²SCAN+rVV10 and on the same k-points, another state, with opposed spins and no net moment, has a gap that is 0.06 eV wider.", "The ground state's band edges weren't searched for again with spin–orbit coupling, so its gap with that may be too wide."]}, "run_times": {"this_property": ["Our DFT code, HSE06 single point with band energies, 2 runs (15 atoms, 16 k-points, bands at 3 k-points, spin-polarised): 92 s to 2.2 min each on 16 vCPUs.", "Our DFT code, PBEsol+U single point, 6 runs (15 atoms, 2×2×2 k-mesh, spin-polarised): 16 s to 2.8 min each on 4 vCPUs (Intel Xeon), summing to 9.7 min.", "Our DFT code, PBEsol+U search for the lowest filling of the orbitals (15 atoms, 2×2×2 k-mesh, spin-polarised, light settings): 32 s on 4 vCPUs (Intel Xeon).", "Together these used 1.7 vCPU-hours."]}}